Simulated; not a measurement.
{"series": "Guests making the same hops into vacancies of amorphous Ru₇₂B₂₈, in which only the guest changes", "guest": "Re", "host": "amorphous Ru₇₂B₂₈", "what": "One Re atom on a site of Ru, hopping into a vacancy of that site's element beside it. A real glass needn't diffuse by vacancies, which can close up, above all when it's warm.", "method": "Plane-wave PAW DFT in our DFT code, in neutral cells at the host's own lattice, with a Gaussian smearing of 0.1 eV and no vibrational terms. r²SCAN relaxed the atoms to about 0.025 eV/Å, and ran climbing-image elastic bands to 0.06, at the one k-point (¼, ¼, ¼) and without the program's default test that a top has only one unstable direction. Its energies are single points with a search for lower electronic states, on a shifted 2×2×2 mesh, with a smooth cutoff centred on 510 eV, and are extrapolated to no smearing. PBEsol and RPBE have the same structures, scaled to the host's volume in that functional, with no relaxation or search of their own, so a very low barrier can come out negative. They start from r²SCAN's state, or for a foreign guest from V to Ni afresh, with a moment on it.", "search": "The learned potential PET-MAD-S 1.6 tried 24 random vacancies, each with up to three of its nearest like atoms. 24 stayed open at both ends of a hop with a barrier, and each took its easiest such hop. r²SCAN ran 12 of them for the host's own atom, and these are among those that it confirmed. So they aren't a fair sample of all its sites, and probably favour that atom over a guest. A guest starts from that atom's band. The potential also relaxed three bowed paths for it, and r²SCAN ran the lowest that went another way, if that was about as low. Other neighbours' hops, and the vacancy's way back round the guest, weren't tried.", "definitions": "The substitution energy is that of exchanging a host atom for the guest, with both elements as reservoirs. It and the binding count from any lower state to which the host relaxed once its atom was put back (host_settled_by_eV). A vacancy's formation energy is against its own element too. The binding is positive where the guest makes the vacancy cheaper to form. The barrier is the path's top over its start. The activation over the host's own atom is the guest's barrier, less that atom's on the same hop and less the binding. An element's reference is its crystal, relaxed in each functional: hexagonal close-packed Re; hexagonal close-packed Ru. A rate is (kT/h) exp(−barrier/kT), with that prefactor assumed, for a guest that is already at the start. It ignores the hop back, and so is no rate of diffusion. Neighbours lie within 0.45 Å of the sum of the two covalent radii. Charges and volumes are Bader's, and are null where the program warned of unstable basins at or beside the guest, and for Be, whose charges proved erratic. Moments are Hirshfeld's, and in a host that is otherwise no magnet a small one on the cell alone may be an artefact. atoms_near lists those within 3.6 Å of the guest, by their x, y and z from it in Å. band is at the one k-point, and gives each image's distance of the guest from its start in Å, and its energy in eV. Of the other bands, an unfinished one was usually stopped as too high, so its top is no saddle, and one to no well ends under 0.05 eV below its top. band's_warnings are the program's own codes. estimated_change_at_a_relaxed_volume_eV comes from the pressures and the bulk modulus, and isn't included in any value.", "lab_check": "This missed its check. In 16 cases in Pd–Cu–Si and Fe–Ni–B glasses, changes between guests in the main method's mean activation over the host's own atom were set against those in measured activation energies of diffusion (as tabulated by Faupel et al., Rev. Mod. Phys., 2003). They were off by a mean of 0.92 eV, or 105% of their measured size, and 20 of the 45 over 0.3 eV had the right sign. No barrier, binding, substitution energy or vacancy's energy was checked by itself.", "known_errors": "Sites differ, and one guest's barriers in one host scatter by a median 60% of their mean. A missed path leaves a barrier too high. Twice as many bowed paths from another seed moved 48 barriers by a mean of 0.000 eV (0.0% of their mean size). Going from the one k-point to the mesh moved 1309 barriers of voids and vacancies by a mean of 0.05 eV (5% of their mean size), and a 3×3×3 mesh then moved 16 voids' barriers by a mean of 0.02 eV (1% of their mean size). VASP's r²SCAN, on the same structures, differed from 23 barriers by a mean of 0.005 eV (0.5% of their mean size). The test of a top's order left 13 voids' barriers unchanged, 12 of them in metallic glasses. Three more, in trial cells of nitrides, gave no comparison, as the repeat found a lower start. No larger cell was tried.", "the_host": {"cells": "3 periodic cells with no surface, chosen from four or five for a low energy and no strong Bragg peak, though so small a cell can be partly ordered or demixed. Learned potentials quenched them from the melt (NEP89, under 1 GPa, at about 10, 40 and 600 K/ps). The learned PET-MAD-S 1.6 annealed each briefly and kept whichever of 270 or more local disturbances, swaps of unlike atoms among them, lowered it, and r²SCAN relaxed it to about zero stress. Such a glass can still settle further, and a deposited film can be more porous, less pure or crystalline.", "atoms_in_a_cell": {"B": 30, "Ru": 78}, "in_r²SCAN_without_spin": {"density_g_cm3": 10.73, "one_cell's_rough_bulk_modulus_GPa": 310, "states_at_the_Fermi_level_per_eV_and_atom": 0.76, "mean_Bader_charges_e": {"B": -0.12, "Ru": 0.05}}}, "over_the_hops": {"on_Ru_sites": {"substitution_energy_eV": {"count": 4, "mean": {"r²SCAN": -0.13, "PBEsol": -0.11, "RPBE": -0.12}, "r²SCAN's_range": [-0.16, -0.1], "r²SCAN's_standard_error": 0.01, "methods'_agreement_beyond_0.05_eV": {"on_each_member's_sign": {"agree": 4, "disagree": 0}, "on_each_pair's_order": {"agree": 0, "disagree": 0, "too_close_to_tell": 6}}}, "binding_to_the_vacancy_eV": {"count": 4, "mean": {"r²SCAN": -0.07, "PBEsol": -0.06, "RPBE": -0.08}, "r²SCAN's_range": [-0.1, -0.02], "r²SCAN's_standard_error": 0.02, "methods'_agreement_beyond_0.05_eV": {"on_each_member's_sign": {"agree": 3, "disagree": 0, "too_close_to_tell": 1}, "on_each_pair's_order": {"agree": 3, "disagree": 0, "too_close_to_tell": 3}}}, "barrier_eV": {"count": 4, "mean": {"r²SCAN": 0.95, "PBEsol": 0.82, "RPBE": 0.86}, "r²SCAN's_range": [0.46, 1.99], "r²SCAN's_standard_error": 0.35, "methods'_agreement_beyond_0.05_eV": {"on_each_member's_sign": {"agree": 4, "disagree": 0}, "on_each_pair's_order": {"agree": 5, "disagree": 0, "too_close_to_tell": 1}}}, "activation_over_the_host's_own_atom_eV": {"count": 4, "mean": {"r²SCAN": 0.24, "PBEsol": 0.11, "RPBE": 0.24}, "r²SCAN's_range": [0.11, 0.39], "r²SCAN's_standard_error": 0.07, "methods'_agreement_beyond_0.05_eV": {"on_each_member's_sign": {"agree": 2, "disagree": 0, "too_close_to_tell": 2}, "on_each_pair's_order": {"agree": 4, "disagree": 0, "too_close_to_tell": 2}}}}}, "hops": [{"hop": 1, "cell": 1, "between_sites_of": "Ru", "barrier_eV": {"r²SCAN": 0.78, "PBEsol": 0.59, "RPBE": 0.68}, "end_over_start_eV": {"r²SCAN": -0.52, "PBEsol": -0.71, "RPBE": -0.45}, "substitution_energy_eV": {"r²SCAN": -0.15, "PBEsol": -0.12, "RPBE": -0.16}, "binding_to_the_vacancy_eV": {"r²SCAN": -0.07, "PBEsol": -0.05, "RPBE": -0.1}, "activation_over_the_host's_own_atom_eV": {"r²SCAN": 0.33, "PBEsol": 0.23, "RPBE": 0.33}, "barrier_of_the_host's_own_atom_eV": {"r²SCAN": 0.53, "PBEsol": 0.41, "RPBE": 0.45}, "vacancy's_formation_energy_with_no_guest_eV": {"r²SCAN": 1.32, "PBEsol": 1.59, "RPBE": 1.26}, "log10_of_the_hop's_rate_per_s": {"100 °C": {"r²SCAN": 2.4, "PBEsol": 5.0, "RPBE": 3.7, "spread": 2.6}, "400 °C": {"r²SCAN": 7.3, "PBEsol": 8.8, "RPBE": 8.1, "spread": 1.5}}, "in_r²SCAN": {"with_no_vacancy": {"distance_from_the_site_Å": 0.1, "neighbours": {"B": {"count": 3, "shortest_Å": 2.13, "mean_Å": 2.23}, "Ru": {"count": 10, "shortest_Å": 2.53, "mean_Å": 2.76}}, "charge_e": 0.4, "volume_Å³": 13.8, "moment_μB": 0.0}, "at_the_start": {"neighbours": {"B": {"count": 3, "shortest_Å": 2.11, "mean_Å": 2.21}, "Ru": {"count": 9, "shortest_Å": 2.62, "mean_Å": 2.8}}, "charge_e": 0.42, "volume_Å³": 15.3, "moment_μB": 0.0, "atoms_near": "B 1.35 1.02 1.27; B 0.14 -2.14 0.51; B -0.84 1.86 -1.08; Ru -1.84 -1.11 1.50; Ru 0.11 0.64 -2.55; Ru -1.37 -2.04 -1.01; Ru -1.71 1.75 1.05; Ru -2.43 0.38 -1.21; Ru 1.38 2.31 -0.59; Ru 1.85 -1.20 1.85; Ru -0.26 0.45 2.90; Ru 3.20 0.71 0.16; Ru 0.45 2.92 2.05"}, "at_the_top": {"neighbours": {"B": {"count": 2, "shortest_Å": 2.14, "mean_Å": 2.26}, "Ru": {"count": 11, "shortest_Å": 2.57, "mean_Å": 2.97}}, "charge_e": 0.44, "volume_Å³": 16.6, "moment_μB": 0.0, "atoms_near": "B 0.71 1.36 1.50; B -0.79 -2.08 0.82; Ru -0.18 1.10 -2.32; Ru -1.95 -1.51 -0.86; Ru -2.13 -0.51 1.71; Ru 0.90 2.62 -0.29; Ru -1.65 2.00 1.05; B -1.18 2.39 -1.00; Ru 1.63 -0.59 2.27; Ru -0.07 -1.57 -2.67; B 0.86 -2.66 1.32; Ru -2.81 0.94 -1.08; Ru 0.28 -3.21 -0.68; Ru 2.98 1.38 0.49; Ru 2.69 -2.07 0.34; Ru -0.57 1.05 3.32"}, "moving_most_across_the_top": "the guest", "at_the_end": {"neighbours": {"B": {"count": 3, "shortest_Å": 2.26, "mean_Å": 2.37}, "Ru": {"count": 11, "shortest_Å": 2.62, "mean_Å": 2.84}}, "charge_e": 0.42, "volume_Å³": 15.1, "moment_μB": 0.0}, "jump_Å": 1.89, "neighbours_left_behind": 5, "other_atoms_that_moved_over_1_Å": [], "band": [[0.0, 0.0], [0.1, 0.06], [0.3, 0.3], [0.7], [1.3, 0.33], [1.8, -0.06], [1.9, -0.29], [1.9, -0.54]], "moved_with_spin": false, "rise_in_the_cell's_pressure_from_start_to_top_GPa": -0.47, "estimated_change_at_a_relaxed_volume_eV": {"barrier": -0.02}}}, {"hop": 2, "cell": 1, "between_sites_of": "Ru", "barrier_eV": {"r²SCAN": 0.58, "PBEsol": 0.46, "RPBE": 0.48}, "end_over_start_eV": {"r²SCAN": -0.68, "PBEsol": -0.67, "RPBE": -0.72}, "substitution_energy_eV": {"r²SCAN": -0.16, "PBEsol": -0.15, "RPBE": -0.13}, "binding_to_the_vacancy_eV": {"r²SCAN": -0.1, "PBEsol": -0.09, "RPBE": -0.09}, "activation_over_the_host's_own_atom_eV": {"r²SCAN": 0.12, "PBEsol": -0.02, "RPBE": 0.11}, "barrier_of_the_host's_own_atom_eV": {"r²SCAN": 0.56, "PBEsol": 0.57, "RPBE": 0.46}, "vacancy's_formation_energy_with_no_guest_eV": {"r²SCAN": 1.85, "PBEsol": 2.08, "RPBE": 1.79}, "log10_of_the_hop's_rate_per_s": {"100 °C": {"r²SCAN": 5.0, "PBEsol": 6.6, "RPBE": 6.4, "spread": 1.6}, "400 °C": {"r²SCAN": 8.8, "PBEsol": 9.7, "RPBE": 9.5, "spread": 0.9}}, "in_r²SCAN": {"with_no_vacancy": {"distance_from_the_site_Å": 0.0, "neighbours": {"B": {"count": 2, "shortest_Å": 2.26, "mean_Å": 2.27}, "Ru": {"count": 10, "shortest_Å": 2.5, "mean_Å": 2.69}}, "charge_e": 0.39, "volume_Å³": 13.9, "moment_μB": 0.0}, "at_the_start": {"neighbours": {"B": {"count": 2, "shortest_Å": 2.28, "mean_Å": 2.28}, "Ru": {"count": 9, "shortest_Å": 2.45, "mean_Å": 2.7}}, "charge_e": 0.42, "volume_Å³": 15.0, "moment_μB": 0.0, "atoms_near": "B -0.66 -1.90 -1.06; B -1.44 -0.38 -1.73; Ru 2.23 0.85 -0.56; Ru -1.95 1.43 -0.82; Ru 1.36 1.00 1.92; Ru -1.70 0.40 1.90; Ru 0.35 -1.56 2.07; Ru 0.52 -0.81 -2.59; Ru -0.11 2.79 0.43; Ru -2.53 -1.28 -0.07; B 2.86 -0.72 0.87; Ru 0.42 2.13 -2.26; B -0.26 0.24 3.47"}, "at_the_top": {"neighbours": {"B": {"count": 3, "shortest_Å": 2.33, "mean_Å": 2.45}, "Ru": {"count": 10, "shortest_Å": 2.6, "mean_Å": 2.9}}, "charge_e": 0.49, "volume_Å³": 15.8, "moment_μB": 0.0, "atoms_near": "B -1.28 -1.07 -1.63; B 1.59 -0.86 1.51; Ru 0.99 1.73 1.67; Ru -0.50 -0.65 2.48; B 2.57 0.32 0.64; Ru 1.77 1.87 -0.82; Ru -1.83 1.36 1.48; Ru -1.46 -2.36 0.34; Ru 0.16 0.22 -2.80; Ru -2.82 -0.31 -0.35; B -1.99 0.47 -2.16; B 2.13 -0.26 -2.37; Ru 0.80 -2.81 1.33; Ru -2.11 2.34 -1.07; Ru 0.04 -2.56 -2.18; B 1.40 -3.06 -0.73; Ru 2.96 -1.87 0.02; Ru -0.35 3.54 0.13; B -0.53 1.43 3.25"}, "moving_most_across_the_top": "the guest", "at_the_end": {"neighbours": {"B": {"count": 5, "shortest_Å": 2.18, "mean_Å": 2.25}, "Ru": {"count": 9, "shortest_Å": 2.74, "mean_Å": 2.82}}, "charge_e": 0.47, "volume_Å³": 14.3, "moment_μB": 0.0}, "jump_Å": 2.46, "neighbours_left_behind": 7, "other_atoms_that_moved_over_1_Å": [], "band": [[0.0, 0.0], [0.3, 0.04], [0.5, 0.02], [0.6, 0.2], [0.7, 0.29], [1.1, 0.5], [1.7, 0.14], [2.0, 0.06], [2.2, -0.26], [2.4, -0.56], [2.5, -0.72]], "moved_with_spin": false, "rise_in_the_cell's_pressure_from_start_to_top_GPa": -0.36, "estimated_change_at_a_relaxed_volume_eV": {"barrier": -0.01}}}, {"hop": 3, "cell": 2, "between_sites_of": "Ru", "barrier_eV": {"r²SCAN": 0.46, "PBEsol": 0.31, "RPBE": 0.45}, "end_over_start_eV": {"r²SCAN": -0.58, "RPBE": -0.55}, "substitution_energy_eV": {"r²SCAN": -0.1, "PBEsol": -0.08, "RPBE": -0.09}, "binding_to_the_vacancy_eV": {"r²SCAN": -0.02, "PBEsol": 0.0, "RPBE": -0.02}, "activation_over_the_host's_own_atom_eV": {"r²SCAN": 0.11, "PBEsol": -0.03, "RPBE": 0.12}, "barrier_of_the_host's_own_atom_eV": {"r²SCAN": 0.37, "PBEsol": 0.34, "RPBE": 0.35}, "vacancy's_formation_energy_with_no_guest_eV": {"r²SCAN": 1.36, "PBEsol": 1.6, "RPBE": 1.32}, "log10_of_the_hop's_rate_per_s": {"100 °C": {"r²SCAN": 6.7, "PBEsol": 8.7, "RPBE": 6.9, "spread": 2.0}, "400 °C": {"r²SCAN": 9.7, "PBEsol": 10.8, "RPBE": 9.8, "spread": 1.1}}, "in_r²SCAN": {"with_no_vacancy": {"distance_from_the_site_Å": 0.0, "neighbours": {"B": {"count": 1, "shortest_Å": 2.32, "mean_Å": 2.32}, "Ru": {"count": 11, "shortest_Å": 2.45, "mean_Å": 2.71}}, "charge_e": 0.43, "volume_Å³": 13.8, "moment_μB": 0.0}, "at_the_start": {"neighbours": {"B": {"count": 1, "shortest_Å": 2.3, "mean_Å": 2.3}, "Ru": {"count": 10, "shortest_Å": 2.47, "mean_Å": 2.72}}, "charge_e": 0.45, "volume_Å³": 15.1, "moment_μB": 0.0, "atoms_near": "B -1.92 0.65 -1.10; Ru 1.53 -0.72 1.80; Ru -0.42 -2.37 1.00; Ru 2.07 1.60 0.40; Ru 1.53 -2.10 -0.60; Ru 2.00 0.23 -1.75; Ru -0.30 1.84 -1.93; Ru -2.55 -0.60 0.66; Ru 0.26 1.62 2.15; Ru -1.79 2.05 0.53; B -1.96 0.85 2.23; B 0.08 0.02 -3.16; B -2.73 -0.87 -1.46; Ru -0.85 -0.62 3.14"}, "at_the_top": {"neighbours": {"B": {"count": 2, "shortest_Å": 2.25, "mean_Å": 2.37}, "Ru": {"count": 9, "shortest_Å": 2.53, "mean_Å": 2.69}}, "charge_e": 0.42, "volume_Å³": 14.7, "moment_μB": 0.0, "atoms_near": "B -1.90 0.81 -0.90; B -1.67 -1.46 -1.14; Ru 1.56 -0.60 1.90; Ru -0.39 -2.25 1.21; Ru 1.65 -1.99 -0.38; Ru -0.19 2.01 -1.73; Ru 2.09 0.33 -1.61; Ru -2.55 -0.51 0.79; Ru 2.09 1.69 0.53; Ru -1.69 2.14 0.74; Ru 0.36 1.71 2.34; B 0.26 0.10 -2.97; B -1.85 0.91 2.42; Ru -1.92 0.22 -2.89; Ru -0.70 -0.49 3.41"}, "moving_most_across_the_top": "B, 2.5 Å from the guest", "at_the_end": {"neighbours": {"B": {"count": 4, "shortest_Å": 2.26, "mean_Å": 2.29}, "Ru": {"count": 11, "shortest_Å": 2.62, "mean_Å": 2.89}}, "charge_e": 0.46, "volume_Å³": 14.9, "moment_μB": 0.0}, "jump_Å": 2.3, "neighbours_left_behind": 5, "other_atoms_that_moved_over_1_Å": [], "band": [[0.0, 0.0], [0.2, 0.5], [1.0, 0.44], [1.2, 0.23], [1.1, 0.29], [1.4, 0.29], [2.2, -0.45], [2.3, -0.61]], "moved_with_spin": false, "rise_in_the_cell's_pressure_from_start_to_top_GPa": -0.7, "estimated_change_at_a_relaxed_volume_eV": {"barrier": -0.03}}}, {"hop": 4, "cell": 3, "between_sites_of": "Ru", "barrier_eV": {"r²SCAN": 1.99, "PBEsol": 1.9, "RPBE": 1.85}, "end_over_start_eV": {"r²SCAN": 0.17, "PBEsol": -0.03, "RPBE": 0.13}, "substitution_energy_eV": {"r²SCAN": -0.12, "PBEsol": -0.08, "RPBE": -0.12}, "binding_to_the_vacancy_eV": {"r²SCAN": -0.1, "PBEsol": -0.09, "RPBE": -0.11}, "activation_over_the_host's_own_atom_eV": {"r²SCAN": 0.39, "PBEsol": 0.25, "RPBE": 0.4}, "barrier_of_the_host's_own_atom_eV": {"r²SCAN": 1.7, "PBEsol": 1.74, "RPBE": 1.56}, "vacancy's_formation_energy_with_no_guest_eV": {"r²SCAN": 1.11, "PBEsol": 1.45, "RPBE": 1.13}, "log10_of_the_hop's_rate_per_s": {"100 °C": {"r²SCAN": -14.0, "PBEsol": -12.8, "RPBE": -12.2, "spread": 1.8}, "400 °C": {"r²SCAN": -1.7, "PBEsol": -1.1, "RPBE": -0.7, "spread": 1.0}}, "in_r²SCAN": {"with_no_vacancy": {"distance_from_the_site_Å": 0.1, "neighbours": {"B": {"count": 4, "shortest_Å": 2.17, "mean_Å": 2.28}, "Ru": {"count": 10, "shortest_Å": 2.52, "mean_Å": 2.76}}, "charge_e": 0.5, "volume_Å³": 13.1, "moment_μB": 0.0}, "at_the_start": {"neighbours": {"B": {"count": 4, "shortest_Å": 2.22, "mean_Å": 2.28}, "Ru": {"count": 9, "shortest_Å": 2.47, "mean_Å": 2.75}}, "charge_e": 0.5, "volume_Å³": 14.2, "moment_μB": 0.0, "atoms_near": "B -0.91 0.51 -1.96; B 1.75 1.20 0.76; B 0.81 -0.08 -2.16; B 0.07 -1.47 1.81; Ru -1.96 -0.59 1.37; Ru 2.19 -0.89 1.18; Ru -0.08 2.37 1.21; Ru 0.48 2.15 -1.55; Ru 1.34 -1.97 -1.30; Ru -0.76 -2.65 0.14; Ru 2.57 0.54 -1.11; Ru -2.38 -1.02 -1.23; Ru -0.03 0.32 3.02; B -1.51 2.31 -2.15"}, "at_the_top": {"neighbours": {"B": {"count": 3, "shortest_Å": 2.13, "mean_Å": 2.22}, "Ru": {"count": 7, "shortest_Å": 2.47, "mean_Å": 2.75}}, "charge_e": 0.49, "volume_Å³": 15.3, "moment_μB": 0.0, "atoms_near": "B 0.15 -0.62 -2.03; B -0.46 1.06 -1.93; B 2.20 0.10 0.51; Ru -0.90 -1.82 1.40; Ru 0.90 1.64 1.67; Ru 1.77 1.08 -1.49; Ru -0.12 2.71 -0.60; Ru -1.48 0.51 2.31; Ru -1.36 -2.19 -1.23; B -2.88 0.89 0.48; B 1.11 -2.43 1.67; Ru 0.95 -0.71 3.08"}, "moving_most_across_the_top": "the guest", "at_the_end": {"neighbours": {"B": {"count": 3, "shortest_Å": 2.23, "mean_Å": 2.29}, "Ru": {"count": 11, "shortest_Å": 2.56, "mean_Å": 2.83}}, "charge_e": 0.44, "volume_Å³": 14.6, "moment_μB": 0.0}, "jump_Å": 2.41, "neighbours_left_behind": 8, "other_atoms_that_moved_over_1_Å": [], "band": [[0.0, 0.0], [0.0, 0.27], [0.0, 0.1], [0.1, 0.42], [0.5, 1.37], [1.1, 1.86], [1.5, 1.96], [2.1, 1.2], [2.4, 0.38], [2.4, 0.39], [2.4, 0.31]], "moved_with_spin": false, "rise_in_the_cell's_pressure_from_start_to_top_GPa": 0.15, "estimated_change_at_a_relaxed_volume_eV": {"barrier": 0.0}}}], "run_times": ["r²SCAN relaxations and elastic bands in our DFT code, for a hop into a vacancy, 4 runs (107 atoms): 33 to 49 s each on one H200.", "searches for lower electronic states, and single points in r²SCAN, PBEsol and RPBE, in our DFT code, 4 runs (107 atoms): 2,518 to 3,201 s each on 16 vCPUs (AMD EPYC, Intel Xeon).", "a search for paths on the learned potential PET-MAD-S 1.6, 4 runs (107 atoms): 439 to 895 s each on 4 vCPUs (AMD EPYC).", "r²SCAN relaxations and elastic bands in our DFT code, for a hop into a vacancy, 4 runs (107 atoms): 30 to 64 s each on one H100.", "searches for lower electronic states, and single points in r²SCAN, PBEsol and RPBE, in our DFT code, 10 runs (107 to 108 atoms): 31 to 108 s each on one H100.", "r²SCAN relaxations in our DFT code, of a guest on the host's site, 4 runs (108 atoms): 119 to 174 s each on 8 vCPUs (AMD EPYC 9755).", "r²SCAN relaxation of an element's crystal in our DFT code, 2 runs (2 atoms): 12 to 13 s each on 8 vCPUs (AMD EPYC).", "PBEsol relaxation of an element's crystal in our DFT code, 2 runs (2 atoms): 9 s each on 8 vCPUs (AMD EPYC).", "RPBE relaxation of an element's crystal in our DFT code, 2 runs (2 atoms): 8 to 10 s each on 8 vCPUs (AMD EPYC).", "searches for lower electronic states, and single points in r²SCAN, PBEsol and RPBE, in our DFT code, 2 runs (108 atoms): 33 to 41 s each on one H200."]}